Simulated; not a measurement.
{"formula": "Co2MnGe", "space_group": "Fm-3m", "property": "relaxed structure and ground state", "method": {"name": "B3LYP", "program": "dft", "in_general": "The crystal is relaxed with density functional theory in a plane-wave PAW code, using B3LYP, a hybrid functional that was fitted to molecules, with a fifth of exact exchange, with spin. DFT starts from a learned potential's guess (PET-MAD or PET-OMat) where that lies near the starting structure, and from the starting structure too where the guess goes far. A few collinear magnetic orders are tried wherever a moment survives, and the relaxation keeps the starting symmetry unless such an order lowers it. All this is at 0 K, for perfectly ordered crystals, without zero-point energy, spin–orbit coupling, a Hubbard U or long-range dispersion forces. Here r²SCAN relaxes each crystal first and searches its magnetic orders. B3LYP then relaxes it again on a coarser k-mesh, and its energy is corrected to the usual mesh by the change that r²SCAN shows between the two. In HSE06, where we tested it, that leaves an error of about 2 meV per atom in an insulator, and up to 20 in a metal. Where both functionals give a crystal no moments and a gap of over 0.15 eV, and r²SCAN shows that the coarser mesh displaces its structure, that is corrected in the same way.", "caveats": ["In a magnetic alloy or element, B3LYP has several states of the d orbitals, and one of lower symmetry may lie below this one. In our tests in HSE06 one did in four of eight such metals, by 0.04 to 0.21 eV per atom. Opposed spins can themselves lower the symmetry and reach such a state, so the difference between the two orders may be off by as much.", "The hcp Co that was compared keeps the crystal's symmetry. In our tests in HSE06, a state of its d orbitals with lower symmetry lay up to 0.11 eV per atom below that, though still above fcc Co."]}, "notes": ["In a magnetic alloy or element, B3LYP has several states of the d orbitals, and one of lower symmetry may lie below this one. In our tests in HSE06 one did in four of eight such metals, by 0.04 to 0.21 eV per atom. Opposed spins can themselves lower the symmetry and reach such a state, so the difference between the two orders may be off by as much.", "B3LYP began from r²SCAN's result, and ran on a coarser k-mesh. Its energy is corrected to the usual mesh by the change that r²SCAN shows between the two, which in a metal leaves it uncertain by 5 to 20 meV per atom.", "The hcp Co that was compared keeps the crystal's symmetry. In our tests in HSE06, a state of its d orbitals with lower symmetry lay up to 0.11 eV per atom below that, though still above fcc Co."], "values": {"volume_Å3_per_atom": 12.05, "density_g_per_cm3": 8.46, "formation_energy_eV_per_atom": -0.1, "band_gap_eV": 0.0, "magnetic_order": "ferromagnetic", "net_spin_moment_μB_per_formula_unit": 5.2, "largest_atomic_spin_moment_μB": 3.49}, "structure": {"cell": {"a": 5.777}, "sites": [["Co", "8c", 0.25, 0.25, 0.25], ["Mn", "4a", 0, 0, 0], ["Ge", "4b", 0.5, 0.5, 0.5]], "relaxed_in": "B3LYP", "starting_structure": "a calculated one from the Materials Project", "before_relaxation": {"space_group": "Fm-3m", "cell": {"a": 5.686}, "sites": [["Co", "8c", 0.25, 0.25, 0.25], ["Mn", "4a", 0, 0, 0], ["Ge", "4b", 0.5, 0.5, 0.5]]}}, "notes_on_the_results": {"notes": ["Relaxed Co₂MnGe: space group Fm-3m, 4 atoms in the primitive cell, 12.05 Å³ per atom, 8.46 g/cm³", "Neighbours: Co has 4 Mn at 2.50 Å, 4 Ge at 2.50 Å and 6 Co at 2.89 Å. Mn has 8 Co at 2.50 Å and 6 Ge at 2.89 Å. Ge has 8 Co at 2.50 Å and 6 Mn at 2.89 Å.", "Formation energy: −0.100 eV per atom, from ferromagnetic fcc Co (space group Fm-3m; B3LYP puts this form 191 meV per atom lower than hcp Co), antiferromagnetic δ-Mn (space group Im-3m, not its usual form) and Ge (space group Fd-3m).", "Magnetism: undecided, since B3LYP can't rank its best parallel and opposed orders. The results here are for the one that is ferromagnetic, with a net moment of 5.20 μB per formula unit (μ₀M = 1.258 T). The moments within atomic spheres, whose radii are about 0.4 of each atom's shortest bond and so grow with it, are Co 1.06, Mn 3.49, Ge −0.11 μB. r²SCAN searched the magnetic orders from eight collinear starts, and its best with opposed spins was then relaxed in B3LYP too. In B3LYP that lies 7.4 meV per Co or Mn atom above parallel spins, give or take 27 on these k-meshes, which is too little to rank them. In r²SCAN itself, the best order with opposed spins lies 150 meV per Co or Mn atom above parallel spins.", "r²SCAN had relaxed the crystal to 11.49 Å³ per atom.", "Band gap (B3LYP): none, so it is a metal."]}, "run_times": {"this_calculation": ["r²SCAN single point, 13 runs (spin-polarised): from 5 s (4 atoms, 6×6×6 k-mesh) to 43 s (8 atoms, 864 k-points) on 4 vCPUs (Intel Xeon), summing to 4.9 min.", "r²SCAN relaxation, 4 runs (spin-polarised): from 7 s (4 atoms, 9×9×9 k-mesh, 5 steps) to 23 s (8 atoms, 500 k-points, 5 steps) on 4 vCPUs, summing to 64 s.", "r²SCAN relaxation (4 atoms, 17×17×17 k-mesh, spin-polarised, 4 steps): 8 s on 16 vCPUs (AMD EPYC).", "r²SCAN single point, 3 runs (spin-polarised, light settings): from 29 s (4 atoms, 9×9×9 k-mesh) to 5.5 min (8 atoms, 432 k-points) on 4 vCPUs (Intel Xeon), summing to 7.0 min.", "B3LYP single point, 6 runs (spin-polarised): from 71 s (4 atoms, 8×8×8 k-mesh) to 7.1 min (8 atoms, 256 k-points) on 16 vCPUs, summing to 19 min.", "B3LYP relaxation, 2 runs (spin-polarised): 3.5 min (4 atoms, 8×8×8 k-mesh, 5 steps) and 25 min (8 atoms, 256 k-points, 7 steps) on 16 vCPUs.", "Together these used 14 vCPU-hours."]}}